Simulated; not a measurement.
{"formula": "Ca2Fe2O5", "space_group": "Pnma", "property": "electronic permittivity and Born charges", "method": {"name": "HSE06 perturbation theory, with the ions held, on the structure from r²SCAN+U (U = 2.5 eV on Fe), in its magnetic order", "program": "dft", "known_error": "In our tests of HSE06 on 15 magnetic insulators, beside four in which it gave no value or didn't finish, the electronic permittivity was typically 6% from the measured one, and no crystal's mean error was much over 10%, except in two compounds of Eu, whose values were 20 and 51% too high."}, "notes": ["The indices and the reflectance, at normal incidence, hold well below the gap and above the vibrations, and the polarisability is by Clausius and Mossotti's relation. A single permittivity is a mean over directions, and the single index and the reflectance follow from the mean electronic permittivity. The principal indices are listed lowest first, and the birefringence is their spread.", "Tensors have x along a and y in the plane of a and b, and a Born tensor is that of the atom at its site's listed position, with a row for each direction of the field. An element's sites are numbered in the structure's order.", "The structure's stability wasn't tested in HSE06.", "The remaining notes are on the crystal's structure and ground state.", "In our tests on oxides, the gap in r²SCAN with a U missed measured ones by 0.5 eV on average, and was about as often too wide as too narrow.", "r²SCAN+U can choose the wrong magnetic order, or give one to a crystal that really has none."], "values": {"electronic_permittivity": 4.33, "refractive_index": 2.08, "principal_refractive_indices": [2.06, 2.066, 2.114], "birefringence": 0.054, "reflectance_below_the_gap": 0.123, "electronic_polarisability_Å3_per_formula_unit": 14.1, "electronic_permittivity_tensor": [[4.27, 0, 0], [0, 4.47, 0], [0, 0, 4.24]], "born_charges_e": [{"site": "Ca", "mean": 2.43, "tensor": [[2.4, -0.15, -0.15], [-0.02, 2.36, -0.15], [-0.02, 0.08, 2.53]]}, {"site": "Fe1", "mean": 4.18, "tensor": [[4.25, -0.03, 0.1], [-0.16, 3.87, 0.31], [-0.09, -0.6, 4.41]]}, {"site": "Fe2", "mean": 2.84, "tensor": [[2.69, 0, 0.25], [0, 3.45, 0], [-0.18, 0, 2.39]]}, {"site": "O1", "mean": -2.06, "tensor": [[-2.63, 0, 0.62], [0, -1.59, 0], [0.54, 0, -1.96]]}, {"site": "O2", "mean": -2.32, "tensor": [[-1.66, 0.18, 0.01], [0.3, -3.34, -0.49], [0.11, -0.57, -1.95]]}, {"site": "O3", "mean": -2.59, "tensor": [[-2.89, 0, -0.86], [0.01, -1.88, 0.05], [-0.8, 0.03, -3.0]]}]}, "structure": {"cell": {"a": 5.449, "b": 14.69, "c": 5.594}, "sites": [["Ca", "8d", 0.0282, 0.1083, 0.4785], ["Fe", "4a", 0, 0, 0], ["Fe", "4c", 0.054, 0.25, 0.9361], ["O", "4c", 0.4002, 0.25, 0.8723], ["O", "8d", 0.0299, 0.6406, 0.9229], ["O", "8d", 0.2285, 0.5179, 0.2714]], "relaxed_in": "r²SCAN+U (U = 2.5 eV on Fe)", "starting_structure": "a measured one from the Crystallography Open Database"}, "ground_state": {"method": "r²SCAN+U", "program": "dft", "energy_above_hull_meV_per_atom": 0, "magnetic_order": "antiferromagnetic"}, "run_times": {"this_property": ["HSE06 single point (36 atoms, 12 k-points, spin-polarised): 61 s on 16 vCPUs (AMD EPYC).", "HSE06 DFPT permittivity and Born charges with their ground state (36 atoms, 12 k-points, spin-polarised): 30 min on 32 vCPUs (AMD EPYC).", "Together these used 17 vCPU-hours."]}}